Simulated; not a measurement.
{"material": "PdCu on AlGaN₂(000-1)", "family": "contacts to nitride semiconductors", "design": {"semiconductor": "AlGaN2", "face": "(000-1)", "contact": "PdCu"}, "name": "PdCu on AlGaN₂(000-1)", "semiconductor": "AlGaN2", "semiconductor_face": "(000-1)", "contact": "PdCu", "contact_structure": "relaxed from COD 9008813", "contact_space_group": "Pm-3m", "spin": "none, so any magnetic order is left out", "terminating_element": null, "segregated_element": null, "method": "Periodic cells of alternating semiconductor and contact, each with two interfaces and its own orientation of the contact, which takes the strain. The learned potential PET-MAD chose each cell's endings and arrangement. Our DFT code then relaxed all but the semiconductor's middle in r²SCAN (PAW, 480 eV). A barrier joins r²SCAN's Fermi level to the bulk's HSE06 band edges through the electrostatic potential in that middle, with spin–orbit coupling in the valence edge. It is the named face's, and the interface energy is the mean of that face's and the opposite one's. The interface energy is against the bulk semiconductor and the strained contact, whose strain energy is the learned potential's, at the chemical potentials given, which are in the middle of any range that is left free, and against the pure element for any added atoms. That with no reservoir has each cell at the potentials that favour it least, of those that the two crystals allow with the difference between the two mixed elements held as given. A relaxation has settled once its forces are under 0.12 eV/Å and the next step promises under 0.03 eV, or once they are under 0.35 eV/Å and two steps have gained under 0.03 eV.", "check_against_measurements": {"summary": "This method failed its comparison with measurements on such contacts. Against published electron barriers of 13 contacts on GaN and AlN, it was 1.16 eV off (root mean square), though studies of n-type and p-type layers differ by more than that among themselves. Within one study, the difference between two contacts was 1.00 eV off, which is worse than the 0.42 eV of predicting none. AlGaN₂, BN, most compounds and interface energies are unchecked. That comparison came before the search was made to favour stoichiometric faces, and a rerun of most of its cases was still worse than predicting none. The calculated gaps of GaN and AlN are 3.15 and 5.61 eV, against a measured 3.43 (Liu et al., MRS Proceedings) and 6.02 (Physical Review B 82, 075208, 2010). So these values are this method's, and aren't known to be a real contact's.", "properties": {}}, "notes": ["across this face the ordered alloy is a stack of pure planes, and each face is tried with only three of its four endings, so which parent compound's layer the contact meets, and a surplus of up to a plane, needn't be a preference", "on this polar face the barrier is rough, as the potential's slope in the semiconductor's middle is followed in a straight line to the face", "every interface is clean and at 0 K; the search lets the outer 3 to 4 Å of each crystal mix, which for a reactive metal can take up most or all of the contact, as that may be only 11 Å thick", "the search is short and can miss the lowest arrangement, and the barriers have no image lowering or band bending", "the k-mesh is shifted to leave out the zone's centre, so states at a band's very edge aren't sampled; a negative barrier means that the Fermi level lies in the band, and its size is rough", "VASP supplied the band edges' small steps from the k-mesh to the true extrema, and the spin–orbit shift", "the two mixed elements' chemical potentials differ as the energies of formation of AlN and GaN do, or as nearly as the contact allows", "in choosing the cells, any more or less N than a stoichiometric face has was priced at whichever end of the semiconductor's range of chemical potentials favours it least", "AlGaN₂ is an ordered crystal, which stands for the alloy with equal parts", "the search could add or remove outer atoms, so the element that meets the contact needn't be the one that usually ends this face"], "electron_barrier_eV": 2.4, "hole_barrier_eV": 1.79, "hse06_band_gap_eV": 4.18, "interface_energy_J_per_m2": 1.68, "interface_energy_with_no_reservoir_J_per_m2": 2.2, "values_are": "means over the cells", "cells_without_a_result": 0, "barrier_standard_error_eV": 0.19, "barrier_standard_error_is": "from the 0.27 eV by which such a contact's cells usually scatter", "chemical_potentials_against_the_elements_eV": {"Al": -2.6, "Ga": -0.65, "N": -0.65, "Pd": -0.13, "Cu": -0.13}, "cells": [{"contact_face": "(111)", "contact_strains_percent": [-1.3, -1.3], "area_angstrom2": 60.0, "formula": "Al35Cu27Ga33N63Pd33", "electron_barrier_eV": 2.35, "hole_barrier_eV": 1.83, "interface_energy_J_per_m2": 1.67, "rough_electron_barrier_at_the_opposite_face_eV": 1.85, "k_mesh": [4, 4, 1], "largest_force_eV_per_angstrom": 0.085, "relaxation_settled": true, "thickest_mixed_layer_angstrom": 0.2, "contact_atoms": 60, "contact_atoms_over_3.6_angstrom_from_the_semiconductors": 37, "structure_from_the_learned_potential": {"lattice_angstrom": [[6.291, 5.448, 0.0], [-7.864, 2.724, 0.0], [-6.235, -1.03, 37.871]], "species": ["Cu", "Cu", "Cu", "Cu", "Pd", "Pd", "Pd", "Pd", "Cu", "Cu", "Cu", "Pd", "Pd", "Pd", "Pd", "Al", "Al", "Al", "Al", "Al", "Al", "Al", "N", "N", "N", "N", "N", "N", "N", "Ga", "Ga", "Ga", "Ga", "Ga", "Ga", "Ga", "N", "N", "N", "N", "N", "N", "N", "Al", "Al", "Al", "Al", "Al", "Al", "Al", "N", "N", "N", "N", "N", "N", "N", "Ga", "Ga", "Ga", "Ga", "Ga", "Ga", "Ga", "N", "N", "N", "N", "N", "N", "N", "Al", "Al", "Al", "Al", "Al", "Al", "Al", "N", "N", "N", "N", "N", "N", "N", "Ga", "Ga", "Ga", "Ga", "Ga", "Ga", "Ga", "N", "N", "N", "N", "N", "N", "N", "Al", "Al", "Al", "Al", "Al", "Al", "Al", "N", "N", "N", "N", "N", "N", "N", "Ga", "Ga", "Ga", "Ga", "Ga", "Ga", "Ga", "N", "N", "N", "N", "N", "N", "N", "Al", "Al", "Al", "Al", "Al", "Al", "Al", "N", "N", "N", "N", "N", "N", "N", "Pd", "Ga", "Ga", "Ga", "Ga", "Ga", "Pd", "Pd", "Pd", "Pd", "Cu", "Cu", "Cu", "Cu", "Pd", "Pd", "Pd", "Pd", "Cu", "Cu", "Cu", "Cu", "Pd", "Pd", "Pd", "Pd", "Cu", "Cu", "Cu", "Cu", "Pd", "Pd", "Pd", "Pd", "Cu", "Cu", "Cu", "Cu", "Pd", "Pd", "Pd", "Pd", "Cu", "Cu", "Cu", "Cu", "Pd", "Pd", "Pd", "Pd"], "cartesian_positions_angstrom": [[3.131, 3.654, -14.88], [0.022, 0.866, -14.865], [-0.754, 5.098, -14.807], [-4.026, 2.242, -14.822], [-3.214, 4.62, -13.948], [3.892, 5.828, -13.911], [0.866, 3.202, -13.911], [-0.018, 7.301, -13.63], [1.487, 5.512, -12.885], [-5.504, 4.021, -12.842], [-2.296, 6.836, -12.873], [-3.267, 2.4, -12.448], [-1.046, 4.367, -12.444], [-0.416, 1.417, -12.458], [3.138, 3.648, -12.344], [-3.097, 5.43, -10.567], [3.137, 5.492, -10.563], [1.54, 2.688, -10.564], [-1.57, 2.718, -10.464], [0.002, 0.005, -10.477], [-0.006, 5.441, -10.477], [-4.709, 2.72, -10.472], [3.148, 3.627, -9.967], [1.556, 6.351, -9.926], [-1.565, 6.37, -9.922], [-6.279, 3.615, -9.919], [-1.59, 0.894, -9.901], [-3.143, 3.65, -9.898], [0.02, 3.618, -9.902], [3.146, 3.63, -7.946], [1.572, 6.349, -7.924], [-1.576, 6.358, -7.924], [-6.286, 3.631, -7.921], [-1.578, 0.903, -7.914], [-3.144, 3.637, -7.913], [0.006, 3.626, -7.915], [3.14, 5.439, -7.29], [1.582, 2.722, -7.289], [-3.149, 5.455, -7.289], [-4.716, 2.718, -7.286], [-0.004, 5.447, -7.287], [0.002, 0.002, -7.286], [-1.572, 2.722, -7.281], [-4.717, 2.722, -5.376], [-3.146, 5.45, -5.376], [-1.571, 2.723, -5.375], [-0.0, 5.448, -5.377], [0.002, 0.0, -5.376], [1.577, 2.723, -5.377], [3.145, 5.445, -5.377], [-6.289, 3.631, -4.819], [3.146, 3.631, -4.817], [-3.145, 3.632, -4.82], [-1.573, 6.355, -4.818], [-1.574, 0.905, -4.82], [0.002, 3.63, -4.82], [1.573, 6.353, -4.819], [-6.291, 3.632, -2.846], [3.145, 3.632, -2.846], [-3.145, 3.632, -2.846], [-1.573, 6.356, -2.846], [-1.573, 0.908, -2.846], [0.0, 3.632, -2.846], [1.573, 6.356, -2.846], [-4.718, 2.724, -2.178], [-3.145, 5.448, -2.178], [-1.573, 2.724, -2.178], [0.0, 5.448, -2.178], [0.0, 0.0, -2.178], [1.573, 2.724, -2.178], [3.145, 5.448, -2.178], [-4.718, 2.724, -0.286], [-3.145, 5.448, -0.286], [-1.573, 2.724, -0.286], [0.0, 5.448, -0.286], [0.0, 0.0, -0.286], [1.573, 2.724, -0.286], [3.145, 5.448, -0.286], [-6.291, 3.632, 0.286], [3.145, 3.632, 0.286], [-3.145, 3.632, 0.286], [-1.573, 6.356, 0.286], [-1.573, 0.908, 0.286], [0.0, 3.632, 0.286], [1.573, 6.356, 0.286], [-6.291, 3.632, 2.252], [3.145, 3.632, 2.252], [-3.145, 3.632, 2.252], [-1.573, 6.356, 2.252], [-1.573, 0.908, 2.252], [0.0, 3.632, 2.252], [1.573, 6.356, 2.252], [-4.718, 2.724, 2.919], [-3.145, 5.448, 2.919], [-1.573, 2.724, 2.919], [0.0, 5.448, 2.919], [0.0, 0.0, 2.919], [1.573, 2.724, 2.919], [3.145, 5.448, 2.919], [-4.717, 2.723, 4.812], [-3.145, 5.447, 4.808], [-1.573, 2.725, 4.809], [0.002, 5.451, 4.82], [0.002, 0.004, 4.808], [1.576, 2.725, 4.808], [3.146, 5.446, 4.814], [-6.289, 3.637, 5.392], [3.149, 3.626, 5.398], [-3.147, 3.633, 5.394], [-1.581, 6.361, 5.383], [-1.572, 0.908, 5.379], [0.002, 3.624, 5.382], [1.579, 6.359, 5.386], [-0.001, 3.615, 7.336], [-1.588, 6.363, 7.338], [-1.574, 0.906, 7.333], [-6.291, 3.647, 7.346], [-3.152, 3.635, 7.353], [3.159, 3.624, 7.363], [1.588, 6.366, 7.354], [-0.008, 5.443, 7.931], [3.162, 5.437, 8.01], [0.002, 0.012, 8.011], [-1.585, 2.716, 8.011], [-4.732, 2.746, 8.031], [1.581, 2.736, 8.051], [-3.135, 5.435, 8.07], [0.019, 5.457, 9.78], [-0.017, 0.044, 9.895], [-1.603, 2.678, 9.897], [3.179, 5.456, 9.913], [-4.765, 2.739, 9.932], [1.594, 2.761, 9.947], [-3.11, 5.402, 9.976], [1.563, 6.358, 10.286], [-0.048, 3.652, 10.406], [-1.515, 6.382, 10.426], [-1.566, 0.901, 10.491], [3.214, 3.628, 10.553], [-6.338, 3.691, 10.555], [-3.168, 3.557, 10.569], [1.647, 5.664, 12.258], [-1.021, 6.53, 12.278], [-0.264, 3.913, 12.298], [-3.259, 2.901, 12.493], [1.132, 1.223, 12.518], [3.609, 3.856, 12.529], [-1.6, 0.828, 12.719], [-2.254, 4.912, 13.615], [-5.526, 2.165, 13.692], [1.538, 3.413, 13.812], [-4.636, 4.404, 14.24], [-0.878, 2.795, 14.359], [-1.72, 7.368, 14.401], [2.531, 5.774, 14.555], [0.018, 5.304, 15.172], [-3.176, 2.637, 15.256], [3.951, 3.865, 15.268], [0.9, 1.252, 15.35], [-1.55, 0.768, 15.926], [-2.279, 4.867, 16.246], [-5.489, 2.059, 16.265], [1.593, 3.574, 16.35], [-0.77, 2.982, 16.98], [-4.684, 4.394, 16.948], [2.47, 5.805, 17.095], [-1.578, 7.179, 17.046], [0.041, 5.301, 17.782], [3.942, 3.9, 17.895], [-3.117, 2.654, 17.9], [0.871, 1.262, 17.942], [-1.522, 0.759, 18.683], [-5.489, 2.104, 18.807], [1.599, 3.544, 18.878], [-2.275, 4.909, 18.806], [-0.771, 3.014, 19.605], [-4.67, 4.407, 19.555], [2.444, 5.809, 19.692], [-1.546, 7.178, 19.778], [3.945, 3.938, 20.495], [0.055, 5.299, 20.442], [0.86, 1.281, 20.516], [-3.112, 2.636, 20.475], [-1.513, 0.762, 21.313], [-5.51, 2.118, 21.393], [1.612, 3.537, 21.53], [-2.28, 4.936, 21.399], [-4.664, 4.408, 22.207], [-0.761, 3.051, 22.231], [-1.539, 7.177, 22.482], [2.42, 5.804, 22.282]]}, "structure_relaxed_in_r2scan": {"lattice_angstrom": [[6.291, 5.448, 0.0], [-7.864, 2.724, 0.0], [-6.226, -1.032, 37.9]], "species": ["Cu", "Cu", "Cu", "Cu", "Pd", "Pd", "Pd", "Pd", "Cu", "Cu", "Cu", "Pd", "Pd", "Pd", "Pd", "Al", "Al", "Al", "Al", "Al", "Al", "Al", "N", "N", "N", "N", "N", "N", "N", "Ga", "Ga", "Ga", "Ga", "Ga", "Ga", "Ga", "N", "N", "N", "N", "N", "N", "N", "Al", "Al", "Al", "Al", "Al", "Al", "Al", "N", "N", "N", "N", "N", "N", "N", "Ga", "Ga", "Ga", "Ga", "Ga", "Ga", "Ga", "N", "N", "N", "N", "N", "N", "N", "Al", "Al", "Al", "Al", "Al", "Al", "Al", "N", "N", "N", "N", "N", "N", "N", "Ga", "Ga", "Ga", "Ga", "Ga", "Ga", "Ga", "N", "N", "N", "N", "N", "N", "N", "Al", "Al", "Al", "Al", "Al", "Al", "Al", "N", "N", "N", "N", "N", "N", "N", "Ga", "Ga", "Ga", "Ga", "Ga", "Ga", "Ga", "N", "N", "N", "N", "N", "N", "N", "Al", "Al", "Al", "Al", "Al", "Al", "Al", "N", "N", "N", "N", "N", "N", "N", "Pd", "Ga", "Ga", "Ga", "Ga", "Ga", "Pd", "Pd", "Pd", "Pd", "Cu", "Cu", "Cu", "Cu", "Pd", "Pd", "Pd", "Pd", "Cu", "Cu", "Cu", "Cu", "Pd", "Pd", "Pd", "Pd", "Cu", "Cu", "Cu", "Cu", "Pd", "Pd", "Pd", "Pd", "Cu", "Cu", "Cu", "Cu", "Pd", "Pd", "Pd", "Pd", "Cu", "Cu", "Cu", "Cu", "Pd", "Pd", "Pd", "Pd"], "cartesian_positions_angstrom": [[3.117, 3.658, -14.874], [0.004, 0.885, -14.901], [-0.781, 5.092, -14.85], [-4.028, 2.243, -14.854], [-3.23, 4.629, -13.963], [3.89, 5.823, -13.925], [0.851, 3.215, -13.929], [-0.048, 7.304, -13.749], [1.493, 5.545, -12.928], [-5.518, 4.014, -12.882], [-2.309, 6.827, -12.899], [-3.266, 2.41, -12.473], [-1.05, 4.391, -12.47], [-0.416, 1.405, -12.478], [3.115, 3.649, -12.337], [-3.087, 5.437, -10.578], [3.13, 5.505, -10.576], [1.542, 2.68, -10.565], [-1.569, 2.725, -10.495], [-0.014, 0.015, -10.493], [-0.01, 5.425, -10.495], [-4.692, 2.729, -10.493], [3.151, 3.633, -9.956], [1.548, 6.357, -9.916], [-1.558, 6.378, -9.908], [-6.278, 3.607, -9.91], [-1.599, 0.901, -9.873], [-3.137, 3.662, -9.872], [0.026, 3.611, -9.875], [3.148, 3.633, -7.969], [1.568, 6.352, -7.944], [-1.573, 6.363, -7.94], [-6.284, 3.628, -7.94], [-1.581, 0.906, -7.923], [-3.141, 3.642, -7.922], [0.008, 3.624, -7.923], [3.135, 5.439, -7.279], [1.588, 2.719, -7.279], [-3.148, 5.462, -7.277], [-4.714, 2.718, -7.273], [-0.004, 5.447, -7.274], [0.003, 0.005, -7.272], [-1.571, 2.724, -7.264], [-4.717, 2.722, -5.38], [-3.146, 5.453, -5.381], [-1.572, 2.724, -5.375], [-0.0, 5.448, -5.38], [0.002, 0.001, -5.379], [1.579, 2.723, -5.382], [3.142, 5.444, -5.382], [-6.289, 3.632, -4.807], [3.146, 3.632, -4.804], [-3.145, 3.635, -4.808], [-1.572, 6.357, -4.806], [-1.575, 0.906, -4.808], [0.004, 3.631, -4.808], [1.573, 6.355, -4.806], [-6.291, 3.632, -2.846], [3.145, 3.632, -2.846], [-3.145, 3.632, -2.846], [-1.573, 6.356, -2.846], [-1.573, 0.908, -2.846], [0.0, 3.632, -2.846], [1.573, 6.356, -2.846], [-4.718, 2.724, -2.178], [-3.145, 5.448, -2.178], [-1.573, 2.724, -2.178], [0.0, 5.448, -2.178], [0.0, 0.0, -2.178], [1.573, 2.724, -2.178], [3.145, 5.448, -2.178], [-4.718, 2.724, -0.286], [-3.145, 5.448, -0.286], [-1.573, 2.724, -0.286], [0.0, 5.448, -0.286], [0.0, 0.0, -0.286], [1.573, 2.724, -0.286], [3.145, 5.448, -0.286], [-6.291, 3.632, 0.286], [3.145, 3.632, 0.286], [-3.145, 3.632, 0.286], [-1.573, 6.356, 0.286], [-1.573, 0.908, 0.286], [0.0, 3.632, 0.286], [1.573, 6.356, 0.286], [-6.291, 3.632, 2.252], [3.145, 3.632, 2.252], [-3.145, 3.632, 2.252], [-1.573, 6.356, 2.252], [-1.573, 0.908, 2.252], [0.0, 3.632, 2.252], [1.573, 6.356, 2.252], [-4.718, 2.724, 2.919], [-3.145, 5.448, 2.919], [-1.573, 2.724, 2.919], [0.0, 5.448, 2.919], [0.0, 0.0, 2.919], [1.573, 2.724, 2.919], [3.145, 5.448, 2.919], [-4.716, 2.724, 4.816], [-3.146, 5.446, 4.812], [-1.572, 2.723, 4.813], [0.003, 5.448, 4.824], [0.001, 0.001, 4.813], [1.577, 2.722, 4.813], [3.146, 5.445, 4.818], [-6.289, 3.634, 5.385], [3.15, 3.625, 5.394], [-3.144, 3.633, 5.389], [-1.58, 6.358, 5.378], [-1.571, 0.908, 5.376], [0.003, 3.623, 5.378], [1.579, 6.36, 5.385], [-0.0, 3.613, 7.34], [-1.585, 6.359, 7.341], [-1.571, 0.903, 7.336], [-6.287, 3.646, 7.35], [-3.15, 3.629, 7.358], [3.164, 3.618, 7.367], [1.59, 6.362, 7.36], [-0.006, 5.44, 7.922], [3.167, 5.432, 7.995], [0.007, 0.008, 7.994], [-1.58, 2.712, 8.003], [-4.732, 2.74, 8.022], [1.582, 2.736, 8.039], [-3.128, 5.428, 8.058], [0.018, 5.455, 9.783], [-0.015, 0.044, 9.887], [-1.603, 2.674, 9.903], [3.184, 5.446, 9.907], [-4.762, 2.723, 9.936], [1.594, 2.762, 9.948], [-3.107, 5.393, 9.978], [1.569, 6.334, 10.276], [-0.051, 3.654, 10.399], [-1.511, 6.388, 10.414], [-1.563, 0.896, 10.478], [3.221, 3.618, 10.525], [-6.336, 3.691, 10.536], [-3.169, 3.546, 10.556], [1.718, 5.736, 12.296], [-1.052, 6.56, 12.28], [-0.229, 3.973, 12.294], [-3.254, 2.896, 12.5], [1.121, 1.238, 12.498], [3.587, 3.852, 12.5], [-1.568, 0.8, 12.729], [-2.263, 4.917, 13.605], [-5.564, 2.208, 13.691], [1.542, 3.398, 13.78], [-4.628, 4.41, 14.319], [-0.876, 2.828, 14.372], [-1.691, 7.326, 14.473], [2.478, 5.773, 14.608], [-0.003, 5.301, 15.195], [-3.174, 2.624, 15.244], [3.94, 3.893, 15.24], [0.88, 1.266, 15.349], [-1.548, 0.77, 15.988], [-2.318, 4.874, 16.233], [-5.498, 2.075, 16.264], [1.591, 3.576, 16.33], [-0.788, 3.011, 16.974], [-4.697, 4.4, 16.973], [2.453, 5.809, 17.112], [-1.576, 7.164, 17.065], [0.039, 5.304, 17.81], [3.941, 3.915, 17.888], [-3.124, 2.645, 17.917], [0.835, 1.269, 17.931], [-1.535, 0.766, 18.708], [-5.498, 2.124, 18.804], [1.602, 3.538, 18.861], [-2.29, 4.902, 18.798], [-0.769, 3.024, 19.603], [-4.667, 4.408, 19.587], [2.42, 5.817, 19.698], [-1.554, 7.17, 19.774], [3.93, 3.949, 20.489], [0.038, 5.301, 20.445], [0.847, 1.276, 20.504], [-3.109, 2.633, 20.502], [-1.518, 0.759, 21.334], [-5.515, 2.118, 21.399], [1.602, 3.536, 21.499], [-2.301, 4.944, 21.405], [-4.674, 4.406, 22.224], [-0.773, 3.06, 22.236], [-1.542, 7.179, 22.466], [2.417, 5.805, 22.289]]}}, {"contact_face": "(111)", "contact_strains_percent": [-1.3, -1.3], "area_angstrom2": 60.0, "formula": "Al35Cu29Ga33N63Pd33", "electron_barrier_eV": 2.44, "hole_barrier_eV": 1.75, "interface_energy_J_per_m2": 1.7, "rough_electron_barrier_at_the_opposite_face_eV": 1.61, "k_mesh": [4, 4, 1], "largest_force_eV_per_angstrom": 0.117, "relaxation_settled": true, "thickest_mixed_layer_angstrom": 0.2, "contact_atoms": 62, "contact_atoms_over_3.6_angstrom_from_the_semiconductors": 39, "structure_from_the_learned_potential": {"lattice_angstrom": [[6.291, 5.448, 0.0], [-7.864, 2.724, 0.0], [-0.72, -1.124, 38.247]], "species": ["Cu", "Cu", "Cu", "Cu", "Pd", "Pd", "Pd", "Pd", "Cu", "Cu", "Cu", "Cu", "Pd", "Pd", "Pd", "Pd", "Cu", "Al", "Al", "Al", "Al", "Al", "Al", "Al", "N", "N", "N", "N", "N", "N", "N", "Ga", "Ga", "Ga", "Ga", "Ga", "Ga", "Ga", "N", "N", "N", "N", "N", "N", "N", "Al", "Al", "Al", "Al", "Al", "Al", "Al", "N", "N", "N", "N", "N", "N", "N", "Ga", "Ga", "Ga", "Ga", "Ga", "Ga", "Ga", "N", "N", "N", "N", "N", "N", "N", "Al", "Al", "Al", "Al", "Al", "Al", "Al", "N", "N", "N", "N", "N", "N", "N", "Ga", "Ga", "Ga", "Ga", "Ga", "Ga", "Ga", "N", "N", "N", "N", "N", "N", "N", "Al", "Al", "Al", "Al", "Al", "Al", "Al", "N", "N", "N", "N", "N", "N", "N", "Ga", "Ga", "Ga", "Ga", "Ga", "Ga", "Ga", "N", "N", "N", "N", "N", "N", "N", "Al", "Al", "Al", "Al", "Al", "Al", "Al", "N", "N", "N", "N", "N", "N", "N", "Pd", "Ga", "Ga", "Ga", "Ga", "Ga", "Pd", "Pd", "Pd", "Pd", "Cu", "Cu", "Cu", "Cu", "Pd", "Pd", "Pd", "Pd", "Cu", "Cu", "Cu", "Cu", "Pd", "Pd", "Pd", "Pd", "Cu", "Cu", "Cu", "Cu", "Pd", "Pd", "Pd", "Pd", "Cu", "Cu", "Cu", "Cu", "Pd", "Pd", "Pd", "Pd", "Cu", "Cu", "Cu", "Cu", "Pd", "Pd", "Pd", "Pd"], "cartesian_positions_angstrom": [[-3.156, 1.772, -15.206], [0.097, 4.479, -15.049], [-7.043, 3.218, -15.028], [-4.025, 5.85, -15.136], [-1.588, 6.319, -14.396], [-0.87, 2.23, -14.142], [2.424, 5.061, -14.07], [-4.62, 3.54, -14.111], [1.593, 2.701, -13.659], [4.858, 5.401, -13.124], [-2.336, 4.152, -13.112], [0.708, 6.72, -13.186], [-3.134, 1.794, -12.569], [0.116, 4.279, -12.49], [-6.867, 3.356, -12.478], [3.739, 3.181, -12.553], [-1.543, 6.344, -12.023], [1.58, 2.724, -10.642], [3.157, 5.5, -10.604], [-4.669, 2.685, -10.609], [-1.624, 2.703, -10.605], [0.038, 5.429, -10.343], [-0.006, 0.029, -10.346], [-3.173, 5.426, -10.363], [3.107, 3.676, -9.954], [-6.229, 3.642, -9.957], [-0.016, 3.568, -9.952], [1.585, 6.355, -9.894], [-1.577, 0.913, -9.892], [-3.148, 3.623, -9.894], [-1.571, 6.351, -9.855], [1.588, 6.362, -7.917], [-1.585, 0.916, -7.916], [-3.146, 3.618, -7.919], [-0.007, 3.597, -7.934], [-6.258, 3.639, -7.935], [3.123, 3.654, -7.94], [-1.573, 6.353, -7.839], [0.014, 0.017, -7.298], [-3.169, 5.45, -7.295], [0.01, 5.425, -7.297], [1.574, 2.722, -7.294], [3.147, 5.45, -7.272], [-4.715, 2.72, -7.273], [-1.577, 2.722, -7.272], [-4.717, 2.722, -5.368], [-3.154, 5.445, -5.376], [-1.573, 2.724, -5.367], [0.008, 5.44, -5.376], [0.005, 0.008, -5.376], [1.574, 2.723, -5.377], [3.148, 5.447, -5.368], [-6.289, 3.633, -4.818], [3.143, 3.631, -4.817], [-3.146, 3.632, -4.816], [-1.572, 6.355, -4.834], [-1.57, 0.906, -4.816], [0.002, 3.628, -4.818], [1.572, 6.353, -4.816], [-6.291, 3.632, -2.846], [3.145, 3.632, -2.846], [-3.145, 3.632, -2.846], [-1.573, 6.356, -2.846], [-1.573, 0.908, -2.846], [0.0, 3.632, -2.846], [1.573, 6.356, -2.846], [-4.718, 2.724, -2.178], [-3.145, 5.448, -2.178], [-1.573, 2.724, -2.178], [0.0, 5.448, -2.178], [0.0, 0.0, -2.178], [1.573, 2.724, -2.178], [3.145, 5.448, -2.178], [-4.718, 2.724, -0.286], [-3.145, 5.448, -0.286], [-1.573, 2.724, -0.286], [0.0, 5.448, -0.286], [0.0, 0.0, -0.286], [1.573, 2.724, -0.286], [3.145, 5.448, -0.286], [-6.291, 3.632, 0.286], [3.145, 3.632, 0.286], [-3.145, 3.632, 0.286], [-1.573, 6.356, 0.286], [-1.573, 0.908, 0.286], [0.0, 3.632, 0.286], [1.573, 6.356, 0.286], [-6.291, 3.632, 2.252], [3.145, 3.632, 2.252], [-3.145, 3.632, 2.252], [-1.573, 6.356, 2.252], [-1.573, 0.908, 2.252], [0.0, 3.632, 2.252], [1.573, 6.356, 2.252], [-4.718, 2.724, 2.919], [-3.145, 5.448, 2.919], [-1.573, 2.724, 2.919], [0.0, 5.448, 2.919], [0.0, 0.0, 2.919], [1.573, 2.724, 2.919], [3.145, 5.448, 2.919], [-4.72, 2.724, 4.816], [-3.142, 5.448, 4.81], [-1.573, 2.727, 4.81], [0.002, 5.448, 4.806], [0.002, 0.003, 4.814], [1.575, 2.725, 4.816], [3.147, 5.445, 4.808], [-6.291, 3.634, 5.394], [3.151, 3.63, 5.394], [-3.147, 3.634, 5.389], [-1.569, 6.354, 5.388], [-1.577, 0.91, 5.379], [-0.001, 3.637, 5.389], [1.574, 6.349, 5.39], [-1.582, 0.909, 7.332], [-1.562, 6.359, 7.343], [1.572, 6.338, 7.347], [-3.146, 3.628, 7.346], [-0.004, 3.651, 7.347], [3.16, 3.632, 7.353], [-6.296, 3.641, 7.362], [6.271, 5.448, 7.987], [-4.717, 2.703, 7.993], [-1.568, 2.724, 8.003], [1.568, 2.755, 8.003], [3.148, 5.443, 8.032], [-3.123, 5.444, 8.032], [-0.003, 5.459, 8.065], [-4.747, 2.683, 9.873], [-0.021, 0.044, 9.875], [-1.581, 2.694, 9.882], [1.562, 2.743, 9.893], [-3.084, 5.453, 9.916], [3.189, 5.434, 9.925], [-0.002, 5.472, 9.97], [-6.289, 3.631, 10.293], [-3.172, 3.6, 10.426], [-1.58, 0.92, 10.488], [3.189, 3.598, 10.468], [-0.061, 3.652, 10.518], [1.609, 6.305, 10.549], [-1.545, 6.434, 10.563], [1.223, 1.532, 12.264], [-3.324, 3.272, 12.306], [3.302, 3.15, 12.347], [1.95, 6.051, 12.511], [-0.421, 3.535, 12.502], [-1.396, 7.093, 12.495], [-1.705, 1.184, 12.729], [-2.446, 5.129, 13.618], [-5.383, 2.501, 13.675], [1.604, 3.884, 13.845], [-0.048, 5.69, 14.24], [4.059, 4.525, 14.304], [-3.01, 2.787, 14.613], [0.642, 1.553, 14.605], [-4.716, 4.792, 15.23], [-1.516, 7.426, 15.288], [-0.738, 3.483, 15.33], [2.296, 6.063, 15.323], [-1.571, 1.132, 15.975], [-2.399, 5.179, 16.233], [-5.447, 2.54, 16.276], [1.604, 3.799, 16.412], [-0.008, 5.682, 16.989], [3.992, 4.348, 17.01], [-3.085, 2.899, 17.153], [0.734, 1.53, 17.084], [2.33, 6.065, 17.913], [-1.533, 7.445, 17.986], [-0.708, 3.424, 17.969], [-4.728, 4.767, 17.848], [-2.37, 5.175, 18.778], [1.634, 3.829, 18.938], [-5.438, 2.486, 18.857], [-1.582, 1.12, 18.74], [-0.008, 5.654, 19.632], [4.022, 4.307, 19.698], [-3.08, 2.928, 19.79], [0.774, 1.537, 19.602], [-4.716, 4.752, 20.51], [-0.702, 3.383, 20.584], [-1.5, 7.472, 20.598], [2.37, 6.082, 20.499], [-2.338, 5.18, 21.314], [1.653, 3.868, 21.566], [-5.384, 2.468, 21.501], [-1.586, 1.102, 21.406], [0.814, 1.549, 22.124], [-3.037, 2.95, 22.392], [4.033, 4.274, 22.351], [0.013, 5.668, 22.308]]}, "structure_relaxed_in_r2scan": {"lattice_angstrom": [[6.291, 5.448, 0.0], [-7.864, 2.724, 0.0], [-0.761, -1.116, 38.249]], "species": ["Cu", "Cu", "Cu", "Cu", "Pd", "Pd", "Pd", "Pd", "Cu", "Cu", "Cu", "Cu", "Pd", "Pd", "Pd", "Pd", "Cu", "Al", "Al", "Al", "Al", "Al", "Al", "Al", "N", "N", "N", "N", "N", "N", "N", "Ga", "Ga", "Ga", "Ga", "Ga", "Ga", "Ga", "N", "N", "N", "N", "N", "N", "N", "Al", "Al", "Al", "Al", "Al", "Al", "Al", "N", "N", "N", "N", "N", "N", "N", "Ga", "Ga", "Ga", "Ga", "Ga", "Ga", "Ga", "N", "N", "N", "N", "N", "N", "N", "Al", "Al", "Al", "Al", "Al", "Al", "Al", "N", "N", "N", "N", "N", "N", "N", "Ga", "Ga", "Ga", "Ga", "Ga", "Ga", "Ga", "N", "N", "N", "N", "N", "N", "N", "Al", "Al", "Al", "Al", "Al", "Al", "Al", "N", "N", "N", "N", "N", "N", "N", "Ga", "Ga", "Ga", "Ga", "Ga", "Ga", "Ga", "N", "N", "N", "N", "N", "N", "N", "Al", "Al", "Al", "Al", "Al", "Al", "Al", "N", "N", "N", "N", "N", "N", "N", "Pd", "Ga", "Ga", "Ga", "Ga", "Ga", "Pd", "Pd", "Pd", "Pd", "Cu", "Cu", "Cu", "Cu", "Pd", "Pd", "Pd", "Pd", "Cu", "Cu", "Cu", "Cu", "Pd", "Pd", "Pd", "Pd", "Cu", "Cu", "Cu", "Cu", "Pd", "Pd", "Pd", "Pd", "Cu", "Cu", "Cu", "Cu", "Pd", "Pd", "Pd", "Pd", "Cu", "Cu", "Cu", "Cu", "Pd", "Pd", "Pd", "Pd"], "cartesian_positions_angstrom": [[-3.151, 1.78, -15.192], [0.08, 4.491, -15.11], [-7.039, 3.205, -15.124], [-3.984, 5.861, -15.175], [-1.576, 6.329, -14.425], [-0.838, 2.229, -14.157], [2.408, 5.034, -14.106], [-4.641, 3.567, -14.13], [1.589, 2.7, -13.502], [4.798, 5.403, -13.188], [-2.328, 4.12, -13.179], [0.738, 6.75, -13.233], [-3.134, 1.795, -12.567], [0.087, 4.382, -12.561], [-6.962, 3.271, -12.576], [3.822, 3.165, -12.607], [-1.552, 6.339, -12.057], [1.575, 2.723, -10.654], [3.162, 5.503, -10.619], [-4.678, 2.682, -10.621], [-1.634, 2.709, -10.615], [0.036, 5.422, -10.375], [0.007, 0.039, -10.386], [-3.186, 5.431, -10.391], [3.1, 3.681, -9.936], [-6.225, 3.648, -9.933], [-0.02, 3.565, -9.936], [1.582, 6.35, -9.887], [-1.568, 0.917, -9.888], [-3.158, 3.629, -9.885], [-1.573, 6.355, -9.851], [1.588, 6.361, -7.937], [-1.582, 0.917, -7.938], [-3.15, 3.62, -7.938], [-0.006, 3.597, -7.957], [-6.258, 3.644, -7.957], [3.119, 3.655, -7.96], [-1.573, 6.356, -7.878], [0.015, 0.016, -7.286], [-3.167, 5.452, -7.286], [0.008, 5.427, -7.288], [1.573, 2.724, -7.276], [3.149, 5.452, -7.263], [-4.717, 2.72, -7.262], [-1.578, 2.725, -7.263], [-4.719, 2.723, -5.374], [-3.154, 5.448, -5.384], [-1.573, 2.725, -5.375], [0.004, 5.44, -5.385], [0.005, 0.008, -5.384], [1.573, 2.724, -5.381], [3.147, 5.448, -5.375], [-6.29, 3.634, -4.805], [3.144, 3.632, -4.805], [-3.146, 3.634, -4.806], [-1.572, 6.356, -4.82], [-1.57, 0.908, -4.806], [0.001, 3.63, -4.806], [1.572, 6.354, -4.806], [-6.291, 3.632, -2.846], [3.145, 3.632, -2.846], [-3.145, 3.632, -2.846], [-1.573, 6.356, -2.846], [-1.573, 0.908, -2.846], [0.0, 3.632, -2.846], [1.573, 6.356, -2.846], [-4.718, 2.724, -2.178], [-3.145, 5.448, -2.178], [-1.573, 2.724, -2.178], [0.0, 5.448, -2.178], [0.0, 0.0, -2.178], [1.573, 2.724, -2.178], [3.145, 5.448, -2.178], [-4.718, 2.724, -0.286], [-3.145, 5.448, -0.286], [-1.573, 2.724, -0.286], [0.0, 5.448, -0.286], [0.0, 0.0, -0.286], [1.573, 2.724, -0.286], [3.145, 5.448, -0.286], [-6.291, 3.632, 0.286], [3.145, 3.632, 0.286], [-3.145, 3.632, 0.286], [-1.573, 6.356, 0.286], [-1.573, 0.908, 0.286], [0.0, 3.632, 0.286], [1.573, 6.356, 0.286], [-6.291, 3.632, 2.252], [3.145, 3.632, 2.252], [-3.145, 3.632, 2.252], [-1.573, 6.356, 2.252], [-1.573, 0.908, 2.252], [0.0, 3.632, 2.252], [1.573, 6.356, 2.252], [-4.718, 2.724, 2.919], [-3.145, 5.448, 2.919], [-1.573, 2.724, 2.919], [0.0, 5.448, 2.919], [0.0, 0.0, 2.919], [1.573, 2.724, 2.919], [3.145, 5.448, 2.919], [-4.722, 2.72, 4.823], [-3.144, 5.443, 4.817], [-1.575, 2.723, 4.818], [-0.001, 5.444, 4.812], [0.001, -0.001, 4.821], [1.574, 2.721, 4.822], [3.144, 5.441, 4.814], [-6.292, 3.632, 5.39], [3.151, 3.627, 5.389], [-3.148, 3.629, 5.384], [-1.57, 6.35, 5.381], [-1.579, 0.905, 5.373], [-0.002, 3.633, 5.384], [1.571, 6.345, 5.384], [-1.586, 0.898, 7.335], [-1.565, 6.35, 7.347], [1.571, 6.329, 7.353], [-3.15, 3.619, 7.354], [-0.006, 3.642, 7.352], [3.158, 3.621, 7.36], [-6.297, 3.634, 7.372], [6.27, 5.44, 7.974], [-4.721, 2.693, 7.988], [-1.571, 2.712, 7.986], [1.567, 2.746, 8.0], [3.146, 5.431, 8.022], [-3.125, 5.434, 8.02], [-0.005, 5.45, 8.049], [-4.756, 2.674, 9.886], [-0.02, 0.031, 9.873], [-1.584, 2.679, 9.878], [1.557, 2.732, 9.904], [-3.088, 5.439, 9.921], [3.186, 5.413, 9.93], [-0.01, 5.46, 9.968], [-6.294, 3.629, 10.286], [-3.174, 3.581, 10.403], [-1.583, 0.905, 10.467], [3.188, 3.576, 10.466], [-0.072, 3.645, 10.497], [1.606, 6.287, 10.534], [-1.549, 6.426, 10.54], [1.113, 1.451, 12.287], [-3.253, 3.263, 12.293], [3.286, 3.082, 12.355], [1.946, 6.047, 12.496], [-0.422, 3.523, 12.489], [-1.426, 7.11, 12.483], [-1.754, 1.164, 12.738], [-2.416, 5.134, 13.607], [-5.306, 2.521, 13.649], [1.6, 3.9, 13.795], [-0.028, 5.718, 14.283], [4.047, 4.483, 14.335], [-2.983, 2.806, 14.621], [0.746, 1.585, 14.66], [-4.658, 4.809, 15.249], [-1.513, 7.464, 15.222], [-0.716, 3.486, 15.306], [2.322, 6.079, 15.305], [-1.548, 1.149, 16.02], [-2.341, 5.22, 16.224], [-5.452, 2.557, 16.257], [1.623, 3.809, 16.369], [0.027, 5.698, 16.983], [4.002, 4.353, 16.998], [-3.087, 2.936, 17.126], [0.751, 1.562, 17.122], [2.366, 6.099, 17.912], [-1.525, 7.464, 17.929], [-0.721, 3.448, 17.951], [-4.711, 4.787, 17.863], [-2.362, 5.211, 18.773], [1.625, 3.852, 18.899], [-5.452, 2.505, 18.833], [-1.56, 1.136, 18.75], [0.0, 5.671, 19.632], [3.992, 4.325, 19.673], [-3.092, 2.946, 19.737], [0.787, 1.572, 19.661], [-4.707, 4.767, 20.495], [-0.724, 3.404, 20.553], [-1.515, 7.491, 20.534], [2.374, 6.114, 20.499], [-2.343, 5.208, 21.311], [1.63, 3.87, 21.521], [-5.431, 2.49, 21.478], [-1.566, 1.123, 21.402], [0.802, 1.573, 22.218], [-3.076, 2.949, 22.35], [3.993, 4.304, 22.32], [0.002, 5.675, 22.3]]}}], "notes_on_the_results": {"notes": ["the search could add or remove atoms at the chemical potentials given, as if from a reservoir, and the interface energy includes what that gained; had the two crystals been their only source, with pure elements left over or the alloy's proportions shifted, the same cells would give 2.20 J/m², or less if those elements reacted in turn"]}, "run_times": ["structure search with the learned potential PET-MAD, 2 runs (191 to 193 atoms): 877 to 926 s each on 16 vCPUs (AMD EPYC).", "r²SCAN relaxation in our DFT code, 2 runs (191 to 193 atoms): 393 to 465 s each on 16 vCPUs (AMD EPYC, Intel Xeon).", "r²SCAN single point in our DFT code (191 atoms): 1,513 s on 16 vCPUs (AMD EPYC).", "r²SCAN single point in our DFT code (193 atoms): 406 s on 16 vCPUs (Intel Xeon)."]}